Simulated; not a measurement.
{"formula": "Co3NiSi8", "space_group": "Pm-3m", "property": "phonon-limited electrical resistivity", "method": {"name": "Harmonic phonons and their coupling to the electrons by linear response in r²SCAN, without spin–orbit coupling, and then the Boltzmann equation, whose result our own script scales to the converged plasma energy", "program": "dft", "known_error": "In our tests it gave 0.35 to 1.6 times the measured resistivities of 37 compounds, and typically 0.85 times."}, "notes": ["The resistivity is the ordered model's. Scattering by disorder is left out, and can far outweigh the phonons', so the disordered alloy's may be many times higher.", "The mesh of phonons stands for a supercell 16 Å wide. The electrons' smearing of 0.4 eV, with which the phonons were calculated, can hide a weak charge-density wave.", "The wire is a square one along an edge of the cubic cell, whose walls scatter every electron diffusely. Wires in other directions may differ: in our two tests on cubic metals, they gave up to 7% more in NiAl, and about twice as much in ReO₃."], "values": {"resistivity_300K_microohm_cm": 8.6, "resistivity_rise_300K_percent_per_K": 0.42, "resistivity_77K_microohm_cm": 0.7, "resistivity_of_8nm_wire_along_best_of_three_axes_300K_microohm_cm": 23, "current_weighted_mean_free_path_300K_nm": 15, "drude_lifetime_300K_fs": 16, "electronic_thermal_conductivity_by_wiedemann_franz_300K_W_per_m_K": 86, "plasma_energy_eV": 5.9, "root_mean_square_fermi_speed_1e6_m_per_s": 0.84, "states_of_both_spins_at_fermi_level_per_eV_per_atom": 0.24, "electron_phonon_coupling_lambda": null, "transport_electron_phonon_coupling": 0.29, "phonon_energy_below_which_half_of_the_transport_coupling_lies_meV": 35, "phonon_energy_below_which_half_of_the_resistivity_at_77K_lies_meV": 19}, "structure": {"cell": {"a": 5.324}, "sites": [["Co", "3c", 0, 0.5, 0.5], ["Ni", "1a", 0, 0, 0], ["Si", "8g", 0.2521, 0.2521, 0.2521]], "relaxed_in": "r²SCAN", "starting_structure": "an ordered model of a disordered alloy, made by putting other elements into a structure from the Materials Project or the Crystallography Open Database and relaxing it with the learned potential PET-OMat"}, "ground_state": {"method": "r²SCAN", "program": "dft", "energy_above_hull_meV_per_atom": 0, "magnetic_order": "none"}, "notes_on_the_results": {"notes": ["In μΩ cm, the resistivity is 1207 times the transport coupling, λ_tr, over the square of the plasma energy in eV, times 0.87 for how fully 300 K excites the phonons, and times 0.99 for the rest: the current favours the states that scatter least, and the bands change within kT of the Fermi level. The rise with temperature and the value at 77 K are by Ziman's formula, which at 77 K lay 10 to 80% above the full Boltzmann equation in our tests.", "The mean free path isn't scaled to the converged plasma energy, and its convergence with the mesh for the Fermi surface wasn't checked. With an eighth of the points on the mesh for the Fermi surface, the resistivity comes out 32% higher, and the wire's differs by 19%. That is usually mostly the coarser mesh's own error, and no error bar. The full mesh's density of states is within 3% of the converged one. The phonons' own mesh wasn't refined. The phonons were calculated directly at none of the wavevectors that would double the primitive cell, so an instability there could be missed.", "λ comes out at 0.30, but isn't among the values, since it isn't shown to be converged with the meshes.", "The calculation of its superconductivity also tried meshes that this one didn't, and came to λ = 0.30."]}, "run_times": {"this_property": ["r²SCAN single point, 2 runs (12 atoms): 5 s (54 k-points) and 9 s (686 k-points) on 4 vCPUs (AMD EPYC).", "r²SCAN relaxation (12 atoms, 256 k-points, 4 steps): 9 s on 4 vCPUs (AMD EPYC).", "r²SCAN DFPT electron–phonon coupling with its ground state, Boltzmann resistivity and Eliashberg equations (12 atoms, 6×6×6 k-mesh, 3×3×3 q-mesh, 16×16×16 fine k- and q-mesh): 2.0 h on 60 vCPUs (Intel Xeon).", "Together these used 117 vCPU-hours."]}}